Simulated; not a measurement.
{"formula": "NiPt9Al2", "space_group": "P4/mmm", "property": "magnetocrystalline anisotropy and orbital moments", "method": {"name": "r²SCAN with spin–orbit coupling, in the projected form, by second variation, summed by tetrahedra", "program": "dft", "known_error": "On 20 ferromagnetic metals in our tests, given their measured structures and orders, it had the measured easy direction for 16 and the anisotropy constant within a factor of two for 10, but another order can reverse its sign. r²SCAN has no unique form for spins that can tilt. On 60 random magnets with small cells, in the DFT code but with smearing, older PAW data and coarser k-meshes, the spin–orbit part in its multicollinear form, which we trust less, differed from the projected form's by a median of 21%, and had the other sign for 6. In the projected form, second variation came within 10% of self-consistent runs for 56 of the 58 of those that had both."}, "notes": ["With so heavy an element, second variation can be a third off a self-consistent result.", "The anisotropy is for 0 K, and includes the dipolar energy. We haven't tested the orbital moments against measurements.", "An element's sites are numbered as they come in the structure.", "The remaining notes are on the crystal's structure and ground state.", "r²SCAN can give a metal moments that are too large, or that the real one lacks, and can choose the wrong order."], "caution": "The crystal's structure or ground state is in some doubt; see the notes after the results.", "values": {"anisotropy_constant_MJ_per_m3": 0.72, "anisotropy_energy_meV_per_magnetic_atom": 0.79, "easy_axis": "a", "hard_axis": "b", "direction_is_clear_of_the_k_point_error": true, "spin_magnetisation_T": 0.13, "orbital_moments_μB": {"spins along a": {"Ni": 0.056, "Pt1": 0.03, "Pt2": 0.011, "Pt3": 0.016, "Pt4": 0.031}, "spins along c": {"Ni": 0.05, "Pt1": 0.042, "Pt2": 0.008, "Pt3": 0.008, "Pt4": 0.03}}}, "structure": {"cell": {"a": 3.879, "c": 11.643}, "sites": [["Ni", "1a", 0, 0, 0], ["Pt", "1c", 0.5, 0.5, 0], ["Pt", "2e", 0, 0.5, 0.5], ["Pt", "2h", 0.5, 0.5, 0.3332], ["Pt", "4i", 0, 0.5, 0.1658], ["Al", "2g", 0, 0, 0.3306]], "relaxed_in": "r²SCAN", "starting_structure": "a calculated one from the Alexandria database"}, "ground_state": {"method": "r²SCAN", "program": "dft", "energy_above_hull_meV_per_atom": 33, "magnetic_order": "ferromagnetic", "kind_of_order_is_decided_in_this_method": false}, "notes_on_the_results": {"notes": ["Spin–orbit coupling is added to the collinear state by second variation. In r²SCAN the spin moments within atomic spheres are Ni 1.09, Pt1 0.14, Pt2 0.06, Pt3 0.08, Pt4 0.13 μB.", "The easiest direction is a. Spins along c cost 0.79 meV per magnetic atom more, and along b, the hardest, 1.12. The barrier between the first two is K = 0.72 MJ/m³, to within about 0.17 from the k-points and how they are summed. The order has less symmetry than the crystal, and these directions are for one of its domains.", "In meV per magnetic atom, the energy along c less that along a is made of +0.41 from spin–orbit coupling in second variation with smearing, +0.37 from removing the smearing and +0.01 from the dipolar fields between the atoms (without a sample's shape). Half the change in each element's spin–orbit energy is Ni +0.36, Pt −0.28, Al +0.00. That splits what two elements cause together equally between them, and would add up to the first part if second order were exact. Here the shares add up to +0.08, which is far from it, so they are at best a rough guide to which element causes the anisotropy.", "Orbital moments are means over a site's atoms, projected on orthogonalised (Löwdin) atomic orbitals, in second variation, and positive where parallel to the atom's spin.", "The anisotropy field 2|K|/M would be 13.7 T and the hardness 7.19, but no field, magnetic hardness or energy product is given as a value where μ₀M is under 0.2 T.", "The dipolar part is summed over the spin density of the run without spin–orbit coupling. It leaves out each atom's field on itself, taking an atom to be all the points that lie nearest to it.", "In its projected form, r²SCAN sees the spin density only along the direction that is being tested, so a tilt of the spins away from that direction has no exchange field.", "By the DFT code's own check, the state without spin–orbit coupling may be unstable. No lower one was sought, and it could have another anisotropy.", "The finest k-mesh has 4,860 points. The directions' energies are summed on it by tetrahedra, which have no smearing but converge more slowly with the k-mesh. The density, the spin and orbital moments and the elements' shares have a Gaussian smearing of 0.1 eV. The PAW data and the cutoff, of 627 eV, are the defaults of the DFT code.", "The remaining notes are on the crystal's structure and ground state.", "The magnetic order is undecided, since the lowest states are too close to rank with confidence.", "A distortion to a lower symmetry shifts atoms by up to 0.02 Å, which is averaged out in the structure that is given."]}, "run_times": {"this_property": ["r²SCAN single point (24 atoms, 180 k-points, spin-polarised): 57 s on 16 vCPUs (Intel Xeon).", "NumPy and SciPy, dipolar sum over the spin density: 9 s on 16 vCPUs (Intel Xeon).", "r²SCAN single point with force-theorem magnetic anisotropy, continued from the converged state, 2 runs (24 atoms, 180 k-points, spin-polarised): 21 min (1,440-point k-mesh for the non-self-consistent bands) and 29 min (4,860-point k-mesh for the non-self-consistent bands) on 16 vCPUs (Intel Xeon).", "Together these used 14 vCPU-hours."]}}